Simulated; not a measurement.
{"formula": "K2TaPN4", "space_group": "I-4", "property": "relaxed structure and formation energy", "method": {"name": "r²SCAN", "program": "dft", "known_error": "On compounds other than oxides and halides in our tests, it missed measured formation enthalpies by 0.06 eV per atom and volumes by 1.6% on average. Its competing phases and elements may have used any of our builds. Put on one zero, their energies agreed within 0.13 meV per atom in nine of ten, but about one magnetic run in fifty ended in another state."}, "notes": ["A learned potential took the relaxation's first steps, and DFT finished it. No distortion of lower symmetry was looked for, except any that an order of spins or orbitals brings, so the crystal may be unstable against one.", "The values with spin–orbit coupling rest on a further run, with no atom moved. All the others leave it out.", "The hull is built from a list of measured and predicted phases of these elements, in the same method. Most of those were relaxed by a learned potential and then loosely by DFT, which in a few left the potential's cell as it was.", "In our tests the cohesive energies of 22 transition metals missed by 0.4 eV per atom on average, and a compound carries its elements' errors in proportion.", "A label such as K1 counts that element's sites, in the structure's order.", "The formation energy is relative to bcc K, bcc Ta, black P (measured enthalpies usually start from red P or else from white P, which lies higher) and N₂ molecules.", "Our list of phases has no other structure of this formula, so none was compared.", "The gap in r²SCAN is typically 20 to 30% too narrow, by our tests."], "structure": {"cell": {"a": 5.626, "c": 8.03}, "sites": [["K", "2a", 0, 0, 0], ["K", "2c", 0, 0.5, 0.25], ["Ta", "2b", 0, 0, 0.5], ["P", "2d", 0, 0.5, 0.75], ["N", "8g", 0.0723, 0.2722, 0.6341]], "relaxed_in": "r²SCAN", "before_relaxation": {"source": "a calculated one from the Open Quantum Materials Database", "space_group": "I-4", "cell": {"a": 5.632, "c": 8.006}, "sites": [["K", "2a", 0, 0, 0], ["K", "2c", 0, 0.5, 0.25], ["Ta", "2b", 0, 0, 0.5], ["P", "2d", 0, 0.5, 0.75], ["N", "8g", 0.0777, 0.2727, 0.6344]]}}, "values": {"formation_energy_eV_per_atom": -0.958, "energy_above_hull_meV_per_atom": 0, "cohesive_energy_eV_per_atom": 4.98, "band_gap_eV": 3.38, "gap_is_direct": false, "least_direct_gap_eV": 3.48, "density_g_per_cm3": 4.52, "volume_Å3_per_atom": 15.88, "magnetic_order": "none", "formation_energy_with_spin_orbit_eV_per_atom": -0.958, "band_gap_with_spin_orbit_eV": 3.35, "least_direct_gap_with_spin_orbit_eV": 3.48, "dimensions_of_bonding": 3, "is_polar": false, "nearest_neighbours_Å": {"P–N": 1.63, "Ta–N": 1.92, "K–N": 2.93}, "neighbours": {"K1": "8 N (4 at 2.93 and 4 at 3.34 Å) [4 more N at 3.63 Å]", "K2": "8 N (4 at 3.00 and 4 at 3.36 Å) [4 more N at 3.68 Å]", "Ta": "4 N at 1.92 Å [TaN₄ tetrahedron]", "P": "4 N at 1.63 Å", "N": "1 P at 1.63 Å, 1 Ta at 1.92 Å (P–N–Ta 153°) and 4 K at 2.93 to 3.36 Å"}, "shortest_distances_of_other_pairs_Å": {"K–K": 3.46, "K–Ta": 3.46, "K–P": 3.46}, "lowest_mixture_of_other_formulas": [{"formula": "KPN2", "space_group": "I-42d", "share_of_atoms": 0.5, "formation_energy_eV_per_atom": -0.708, "structure_is_by_analogy": true}, {"formula": "KTaN2", "space_group": "Pbca", "share_of_atoms": 0.5, "formation_energy_eV_per_atom": -1.119, "structure_is_from": "the Materials Project"}], "energy_above_that_mixture_meV_per_atom": -45}, "notes_on_the_results": {"notes": ["Through its 4 N, Ta shares corners with 4 P. Through its 4 N, P shares corners with 4 Ta. That count leaves out K.", "The relaxed crystal is itself among the listed phases, one from OQMD.", "No moments survive from a start with parallel spins.", "The band gap is indirect, from Γ to the zone-boundary point k = (0.5, 0, 0.5). The least direct gap lies at Γ. Here k is in the reciprocal axes of the conventional cell."]}, "run_times": {"relaxation_and_ground_state": ["The learned potential PET-MAD, first guess at the structure, which DFT may not use (8 atoms): 12 s on 4 vCPUs (Intel Xeon).", "r²SCAN single point, 3 runs (8 atoms): from 5 s (4×4×4 k-mesh) to 8 s (4×4×4 k-mesh, spin-polarised) on 4 vCPUs (AMD EPYC), summing to 20 s.", "r²SCAN relaxation (8 atoms, 4×4×4 k-mesh, 6 steps): 6 s on 4 vCPUs (AMD EPYC).", "r²SCAN single point with band energies, 2 runs (8 atoms, 4×4×4 k-mesh): 7 s (bands at 81 k-points) and 7 s (bands at 41 k-points) on 4 vCPUs (AMD EPYC).", "r²SCAN+SOC single point with band energies (8 atoms, 4×4×4 k-mesh, bands at 8 k-points): 8 s on 4 vCPUs (AMD EPYC).", "Together these used 4.0 vCPU-minutes."]}}